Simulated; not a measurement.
{"formula": "CuMnO2", "space_group": "C2/m", "property": "the elastic constants, and the bulk, shear and Young's moduli", "method": {"name": "small strains, starting from the crystal as relaxed in revPBE", "program": "our DFT code", "run_in": "revPBE", "as_run": ["Our DFT code strained the relaxed crystal, in revPBE."], "by_quantity": ["bulk modulus: revPBE, Hill's mean"], "in_general": "The cell is strained slightly along each independent direction, its atoms are relaxed, and the elastic constants are read from the stresses, in the ground state's own method and magnetic order. The moduli are Hill's means for a dense polycrystal at 0 K. They say how a perfect crystal gives at first, and nothing of when it yields or breaks. Our DFT code, VASP or ABINIT gives the forces and stresses, and our own scripts fit the constants to them. Outside our DFT code they also relax the atoms, and they correct VASP's stress for its cutoff."}, "notes": ["Our DFT code strained the relaxed crystal, in revPBE."], "caution": "Some of these results are doubtful; see the notes after them.", "values": {"bulk_modulus_in_GPa": 87, "shear_modulus_in_GPa": 37, "Young's_modulus_in_GPa": 97}, "structure": {"cell": {"a": 5.842, "b": 2.903, "c": 5.947, "beta": 103.6}, "sites": [["Cu", "2a", 0, 0, 0], ["Mn", "2d", 0, 0.5, 0.5], ["O", "4i", 0.0884, 0, 0.3207]], "relaxed_in": "revPBE", "starting_structure": "a calculated one from the Materials Project"}, "notes_on_the_results": {"notes": ["Elastic constants in GPa (atoms relaxed under strains of about 1%, x along a and y in the plane of a and b, averaged over magnetic domains): C₁₁ = 73.0, C₁₂ = 41.3, C₁₃ = 51.7, C₂₂ = 225, C₂₃ = 91.3, C₃₃ = 297, C₄₄ = 29.2, C₅₅ = 17.4, C₆₆ = 34.8, C₁₅ = −2.1, C₂₅ = −1.5, C₃₅ = −1.8, C₄₆ = −3.8.", "A polycrystal, by Hill's mean: bulk modulus 87.3 GPa, shear modulus 37.1 GPa, Young's modulus 97.4 GPa, Poisson's ratio 0.31. The crystal is so anisotropic that the mean is only a rough guide, since Reuss's and Voigt's bounds put the bulk modulus between 67.6 and 107 GPa and the shear modulus between 30.5 and 43.6 GPa."]}, "run_times": {"this_calculation": ["Our DFT code, revPBE relaxation in a fixed cell for the elastic constants, 13 runs (8 atoms, 594 k-points, spin-polarised): from 19 s to 58 s (both of those: 4 steps) on 16 vCPUs, summing to 7.2 min."]}}